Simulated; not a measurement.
{"formula": "AgInTe2", "space_group": "I-42d", "property": "an insulator's quasiparticle gap, with spin–orbit coupling", "method": {"name": "G₀W₀ with spin–orbit coupling, starting from the crystal as relaxed in r²SCAN+rVV10", "program": "dft", "run_in": "G₀W₀ with spin–orbit coupling", "as_run": ["G₀W₀ from r²SCAN, by the DFT code, on the structure that r²SCAN+rVV10 relaxed in the DFT code, with the screening's full dependence on frequency and without phonons. Each band edge is then moved as spin–orbit coupling moves it in r²SCAN."], "by_quantity": ["band gap, least direct gap: G₀W₀ from r²SCAN, plus r²SCAN's shift by spin–orbit coupling"], "in_general": "One step of many-body perturbation theory corrects the band edges, usually r²SCAN's. With elements beyond Ni, each then moves as spin–orbit coupling moves it in r²SCAN. Excitons and phonons are left out. On 23 heavy-atom crystals it missed measured gaps by 0.2 eV on average and 0.9 at worst, mostly too wide. Beyond those, CsF's was 0.8 too narrow. Those tests extrapolated the basis, where this calculation takes the DFT code's correction for it, and their errors needn't hold where compact d or f levels form a band edge. The DFT code calculates the quasiparticle levels, and r²SCAN's with and without the coupling. Our own scripts extrapolate the first in k-points, apply the DFT code's correction for the incomplete basis, interpolate them onto the crystal's denser bands, and add the coupling's effect.", "caveats": ["No parameter was fitted to measurement, but r²SCAN is G₀W₀'s usual start here because it came nearest to measured gaps in tests, which may have included this crystal."]}, "notes": ["G₀W₀ from r²SCAN, by the DFT code, on the structure that r²SCAN+rVV10 relaxed in the DFT code, with the screening's full dependence on frequency and without phonons. Each band edge is then moved as spin–orbit coupling moves it in r²SCAN."], "caution": "Some of these results are doubtful; see the notes after them.", "values": {"band_gap_by_G₀W₀_plus_r²SCAN's_shift_by_spin–orbit_coupling_in_eV": 0.93, "least_direct_gap_by_G₀W₀_plus_r²SCAN's_shift_by_spin–orbit_coupling_in_eV": 0.93, "excess_of_the_least_direct_gap_over_the_band_gap_by_G₀W₀_plus_r²SCAN's_shift_by_spin–orbit_coupling_in_eV": 0}, "structure": {"cell": {"a": 6.481, "c": 12.74}, "sites": [["Ag", "4a", 0, 0, 0], ["In", "4b", 0, 0, 0.5], ["Te", "8d", 0.2459, 0.25, 0.125]], "relaxed_in": "r²SCAN+rVV10", "starting_structure": "a measured one from the Crystallography Open Database"}, "notes_on_the_results": {"notes": ["Band gap in G₀W₀, with spin–orbit coupling: 0.93 eV, direct, at Γ. Without the coupling the band gap is 1.12 eV. The steps and the error that follow are of that gap.", "In r²SCAN without rVV10, G₀W₀'s two edge states lie 0.59 eV apart. With bare exact exchange in place of r²SCAN's exchange and correlation they would lie 5.9 eV apart, so screening takes back 4.7 eV. The quasiparticles' weights Z are 0.74 at the top and 0.77 at the bottom.", "Convergence: 75 k-points, with the screening and the empty bands cut off at 100 eV, give an unconverged 0.91 eV between the final edge states. Extrapolating the mesh, from 32 and 75 points, changes that by +0.06 eV. The DFT code's own correction for the incomplete basis, taken from two further runs on that finer mesh, one without it and one with it and with the program's own choice of bands and screening cutoff, changes those states' separation by +0.15 eV. The numerical error is about ±0.25 eV, mostly from the basis. That error's share from the basis isn't measured for this crystal, but is taken as 40% of the correction, and at least 0.25 eV.", "The compact d levels of Ag converge very slowly with the basis in GW, so where they form a band edge, the gap rests on the DFT code's correction for that basis, and may be off by a few tenths of an eV."], "on_the_method": {"caveats": ["The compact d levels of Ag converge very slowly with the basis in GW, so where they form a band edge, the gap rests on the DFT code's correction for that basis, and may be off by a few tenths of an eV.", "The numerical error is about ±0.25 eV, mostly from the basis. That error's share from the basis isn't measured for this crystal, but is taken as 40% of the correction, and at least 0.25 eV."], "uncertainty_of_the_calculation": {"band gap": "0.25 eV"}}}, "run_times": {"this_calculation": ["G₀W₀@r²SCAN quasiparticle energies with their ground state, 2 runs (8 atoms, 672 bands, 100 eV screening cutoff): 6.4 min (32 k-points) and 15 min (75 k-points) on 16 vCPUs.", "G₀W₀@r²SCAN quasiparticle energies without the basis correction, with their ground state (8 atoms, 75 k-points, 672 bands, 100 eV screening cutoff): 40 s on 16 vCPUs (Intel Xeon).", "G₀W₀@r²SCAN quasiparticle energies with the basis correction, with their ground state (8 atoms, 75 k-points, 403 bands, 100 eV screening cutoff): 38 s on 16 vCPUs (Intel Xeon).", "r²SCAN+rVV10 single point with band energies, 2 runs (8 atoms, 5×5×5 k-mesh): 19 s (bands at 1 k-point) and 23 s (bands at 15 k-points) on 4 vCPUs (AMD EPYC).", "r²SCAN single point, 2 runs (8 atoms): 4 s (32 k-points) and 7 s (147 k-points) on 4 vCPUs (AMD EPYC).", "r²SCAN single point with band energies, 3 runs (8 atoms, 5×5×5 k-mesh): from 10 s (bands at 1 k-point) to 52 s (bands at 61 k-points) on 4 vCPUs, summing to 81 s.", "r²SCAN+SOC single point with band energies (8 atoms, 75 k-points, with a search for the band edges over many further k-points): 49 s on 16 vCPUs (AMD EPYC).", "Together these used 6.4 vCPU-hours."]}}